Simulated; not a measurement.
{"formula": "V2RuB2", "space_group": "Cmmm", "property": "plasma frequency and Fermi velocity", "method": {"name": "r²SCAN", "program": "The DFT code and BoltzTraP2 26.3.1", "known_error": "In our tests on 28 metals, its plasma frequencies missed the measured ones by 13% in the median and were mostly too high, most of all in the magnets Fe and FeSn, at 1.7 and 2.6 times the measured."}, "notes": ["BoltzTraP2 interpolated the bands from 654 irreducible k-points. The sums over the Fermi surface are at 300 K, without spin–orbit coupling. The plasma frequency is Drude's, unscreened. All electrons are taken to have one mean free path λ, which isn't calculated. Correlations that make electrons heavier are left out."], "values": {"plasma_frequency_eV": 5.1, "rms_fermi_velocity_1e5_m_per_s": 4.04, "resistivity_times_mean_free_path_1e-16_ohm_m2": 8.21, "lowest_plasma_frequency_eV": 4.52, "highest_plasma_frequency_eV": 5.58, "resistivity_times_mean_free_path_along_best_axis_1e-16_ohm_m2": 6.77, "resistivity_times_mean_free_path_along_worst_axis_1e-16_ohm_m2": 10.2}, "structure": {"cell": {"a": 2.957, "b": 11.136, "c": 3.011}, "sites": [["V", "4i", 0, 0.1449, 0], ["Ru", "2c", 0.5, 0, 0.5], ["B", "4j", 0, 0.2932, 0.5]], "relaxed_in": "r²SCAN", "starting_structure": "a calculated one, made by putting other elements into a structure from the Materials Project or the Crystallography Open Database and relaxing it with the learned potential PET-OMat"}, "ground_state": {"method": "r²SCAN", "program": "dft", "energy_above_hull_meV_per_atom": 12, "magnetic_order": "none"}, "notes_on_the_results": {"notes": ["The plasma frequency is 5.58 eV along c, 5.15 along a and 4.52 along b, with a root mean square of 5.10. On their own k-mesh, these sums have 0.61 states per eV and atom at the Fermi level.", "The resistivity times λ is 6.77 × 10⁻¹⁶ Ω m² along c, 8.34 along a and 10.2 along b, with a harmonic mean of 8.21."]}, "run_times": {"this_property": ["r²SCAN single point with band energies, 3 runs (5 atoms, 1,080 k-points): from 11 s (bands at 302 k-points) to 13 s (bands at 654 k-points) on 4 vCPUs (AMD EPYC), summing to 35 s.", "BoltzTraP2, band interpolation and Boltzmann transport, 2 runs (5 atoms, 4 bands): 5 s (302 irreducible k-points) and 6 s (654 irreducible k-points) on 4 vCPUs (AMD EPYC).", "Together these used 3.1 vCPU-minutes."]}}